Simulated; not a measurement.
{"formula": "BeO", "space_group": "P6_3mc", "property": "point defect", "of": {"defect": "Mg on Be's site"}, "method": {"name": "HSE06 supercell at one k-point, with the atoms relaxed from where r²SCAN left them after a search in PBEsol, and corrected for its size, with r²SCAN's changes of energy in a larger supercell of 224 atoms", "program": "VASP 6.6.1, with our DFT code for the band gap and the permittivities, and pydefect 0.10.1 for the correction", "known_error": "This sort of defect wasn't checked systematically, but donors' levels deeper than 0.1 eV were 0.3 eV from measured ones on average, and anion vacancies' 0.5 eV; those tests had no larger supercell and no relaxation in the hybrid."}, "notes": ["Charges from +2 to −2 were calculated, in a supercell of 104 atoms whose images lie 9.7 Å apart. There, at one mean-value k-point, away from Γ, VASP relaxed 18 defect structures with PBEsol, and then, with r²SCAN, the best at each charge that the defect held. A relaxation stops, often at its first step in the second functional, once it is predicted to gain under 4 meV more in the first or 8 meV in the second, and that gain is counted. One that runs out of steps may have up to 50 meV left. The size correction (after Kumagai and Oba) uses a static permittivity of 6.7 to 7.5 by axis.", "An electron that might trap itself beside it wasn't sought.", "The remaining notes are on the crystal's structure and ground state.", "The gap in r²SCAN is typically 20 to 30% too narrow, by our tests."], "caution": "Some of these results are doubtful; see the notes after them.", "structure": {"cell": {"a": 2.691, "c": 4.37}, "sites": [["Be", "2b", "1/3", "2/3", 0], ["O", "2b", "1/3", "2/3", 0.3777]], "relaxed_in": "r²SCAN", "starting_structure": "a measured one from the Crystallography Open Database"}, "values": {"stable_charges": null, "transition_levels": null}, "ground_state": {"method": "r²SCAN", "program": "our DFT code", "energy_above_hull_meV_per_atom": 0, "magnetic_order": "none"}, "notes_on_the_results": {"notes": ["VASP then relaxed the perfect cell and five of the defect's structures in HSE06, on the same lattice. The perfect cell's atoms hardly moved. The valence-band top is the perfect cell's highest level, moved by r²SCAN's step from its k-point to the true top, and the gap of 9.6 eV is HSE06's by our DFT code.", "With r²SCAN, VASP also relaxed the states that are stable or nearly so in a larger supercell, of 224 atoms whose images lie 12.5 Å apart, and corrected them likewise. That changed their energies by +0.01 eV at +1, −0.04 eV at 0, −0.10 eV at −1 and −0.28 eV at −2. HSE06 wasn't run in that cell, and its energies at those charges are given the same changes.", "Its levels in HSE06 aren't settled, since the study in r²SCAN, with self-interaction taken out, traps a hole on it, and the hybrid binds it less than that study does, and by under 0.6 eV if at all, starting from a structure from that study.", "Counting from the valence-band top, the study from r²SCAN's energies, in the same gap, has (+1/0) at 0.59 eV; (0/−2) at 9.38 eV. That study's energy at a charge of +1 isn't plain r²SCAN's, whose self-interaction tends to spread a carrier. The trapped hole's energy is taken from its orbital, as calculated in the same structure without that carrier. Not all of that study's levels are settled.", "These further numbers aren't settled. By HSE06's own states, at +2, +1, 0, −1 and −2, (+1/0) lies 0.29 eV inside the valence band, and (0/−2) lies 0.31 eV below the conduction-band bottom."]}, "run_times": {"this_property": ["Our DFT code, r²SCAN single point (4 atoms, 486 k-points): 7 s on 4 vCPUs (Intel Xeon Platinum 8259CL).", "Our DFT code, HSE06 single point (4 atoms, 245 k-points): 2 s on 16 vCPUs (AMD EPYC).", "Our DFT code, r²SCAN single point with band energies (4 atoms, 847 k-points, bands at 4 k-points): 4 s on 4 vCPUs (AMD EPYC).", "Our DFT code, r²SCAN DFPT Γ-point phonons, permittivity and Born charges with their ground state (4 atoms, 486 k-points, 486-point k-mesh for the density and further k-points of its own for the field's response): 9 s on 4 vCPUs (AMD EPYC).", "pydefect, finite-size charge corrections, 32 runs: 2 to 4 s each on 4 vCPUs (AMD EPYC), summing to 80 s.", "Its runs, timed or not, include those on the perfect crystal, and the semilocal search for the defect's structures."]}}